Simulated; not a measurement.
{"formula": "HfAl3", "space_group": "Pm-3m", "property": "electric field gradients and quadrupole couplings", "method": {"name": "r²SCAN", "program": "dft", "known_error": "In our tests on 74 crystals, 83 quadrupole couplings of various elements lay typically 10% from the measured ones, and within 25% four times in five, though small ones can be far off."}, "notes": ["The gradients are for atoms at rest. Vzz is the tensor's principal value of largest size. A coupling is the size of eQVzz/h, for the isotope's tabulated quadrupole moment Q (Stone, IAEA, INDC(NDS)-0833, 2021).", "Spin–orbit coupling is left out, which can move the gradients at and beside Hf. In our tests it moved some heavy elements' by next to nothing, and Bi's in Bi₂Se₃ by over half."], "caution": "The crystal's structure or ground state is in some doubt; see the notes after the results.", "values": {"sites": {"Hf": {"Vzz_1e21_V_per_m2": 0.0}, "Al": {"Vzz_1e21_V_per_m2": 2.22, "asymmetry": 0.0, "Vzz_axis": "along ⟨100⟩", "isotope": "27Al", "quadrupole_coupling_size_MHz": 7.88, "highest_NQR_line_MHz": 2.36}}}, "structure": {"cell": {"a": 4.062}, "sites": [["Hf", "1a", 0, 0, 0], ["Al", "3c", 0, 0.5, 0.5]], "relaxed_in": "r²SCAN", "starting_structure": "a calculated one from the Open Quantum Materials Database"}, "ground_state": {"method": "r²SCAN", "program": "dft", "energy_above_hull_meV_per_atom": 30, "magnetic_order": "none"}, "notes_on_the_results": {"notes": ["Among the atoms of Al, Vzz lies along 3 different directions.", "By Löwdin's projections, Al's p orbital along the axis of Vzz holds 0.64 electrons, and the two across it 0.76 each on average. These counts move charge from anions to cations, so they compare only between sites with like neighbours, and to about 0.03 electron. In our tests an imbalance of under 0.2 electron followed the gradient poorly.", "The remaining notes are on the crystal's structure and ground state.", "The crystal lies 30 meV per atom above another structure of this formula, one from the Materials Project in space group I4/mmm."]}, "run_times": {"this_property": ["r²SCAN single point with electric field gradients, 2 runs (4 atoms): 9 s (5,488 k-points) and 15 s (16,384 k-points) on 4 vCPUs (AMD EPYC).", "r²SCAN single point (4 atoms, 3,456 k-points): 7 s on 4 vCPUs (AMD EPYC).", "Together these used 2.1 vCPU-minutes."]}}